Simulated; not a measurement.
{"formula": "ScVCo", "space_group": "Imma", "property": "magnetic ground state among collinear orders", "method": {"name": "r²SCAN", "program": "dft", "known_error": "On metals of V to Ni other than oxides and halides in our tests, it told rightly whether a magnet has a net moment or is an antiferromagnet in 82 of 96, made strong magnets' net moments 14% too large on average, and gave moments to 13 of 22 that have no magnetic order. Its competing phases and elements may have used any of our builds. Put on one zero, their energies agreed within 0.13 meV per atom in nine of ten, but about one magnetic run in fifty ended in another state."}, "notes": ["The moments are spins alone, and a site's is that within a sphere whose radius is about 0.4 of its atom's shortest bond.", "Moments that are too large can reverse the polarisation's sign, as they do in iron.", "r²SCAN puts the magnetic metals Cr, Fe and Co too low in energy beside many of their compounds, so one that has been made can seem unstable, most of all where that element is among its competing phases.", "In our tests r²SCAN made most magnetic metals' net moments too large, a few by over half. A weak moment can be several times too large, and even a large one may not be real."], "caution": "Some of these results are doubtful; see the notes after them.", "structure": {"cell": {"a": 5.028, "b": 5.23, "c": 6.726}, "sites": [["Sc", "4e", 0, 0.25, 0.6323], ["V", "4c", 0.25, 0.25, 0.25], ["Co", "4a", 0, 0, 0]], "relaxed_in": "r²SCAN", "starting_structure": "a calculated one from the Alexandria database"}, "values": {"magnetic_order": "ferrimagnetic", "kind_of_order_is_decided_in_this_method": false, "net_moment_μB_per_formula_unit": 0.53, "magnetisation_T": 0.14, "site_moments_μB": {"Sc": 0.08, "V": 0.61, "Co": -0.41}, "spin_polarisation_at_fermi_level_percent": -1, "list_of_orders": [{"order": "the ground state's order (spins opposed in all of the Co–V pairs at 2.47 Å and none of the V–V pairs at 4.26 Å)", "energy_meV_per_magnetic_atom": 0}, {"order": "spins opposed in all of the V–V pairs at 4.26 Å (0.4 μB on V and no moment on Co)", "energy_meV_per_magnetic_atom": 2.1}, {"order": "spins opposed in 3/4 of the Co–V pairs at 2.47 Å and half of the V–V pairs at 4.26 Å (0.4 μB on V and 0.3 μB on Co)", "energy_meV_per_magnetic_atom": 2.3}]}, "ground_state": {"method": "r²SCAN", "program": "dft", "energy_above_hull_meV_per_atom": 95}, "notes_on_the_results": {"notes": ["By their coarse meshes of k-points, the list's energies can be several meV off.", "The polarisation is averaged over about 0.1 eV, and is negative since it favours the minority spin.", "The magnetic order is undecided, since the lowest states are too close to rank with confidence. One of them has opposed spins and no net moment, and the values are for another. Spins are opposed in all of the Co–V pairs at 2.47 Å and in none of the V–V pairs at 2.51 Å. DFT often gives a metal weak moments that the real one lacks, so this one's may not be real.", "This is the lowest state found from 12 collinear starts. The list's distances and energies, per V or Co atom, are from rougher runs with fewer k-points, on the structure relaxed from parallel spins. Some spins of a parallel start turned over by themselves, so there is no relaxed parallel state to compare with. The list leaves out the state without moments, which lies at +5.0."]}}